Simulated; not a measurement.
{"formula": "Ti5MoZn4", "space_group": "P4/mmm", "property": "orbital make-up of the electronic states", "method": {"name": "r²SCAN, with Löwdin's projections of the states", "program": "our DFT code", "known_error": "In our tests on 61 crystals, our DFT code and VASP agreed within 0.05 eV on a centre and 1 point on a share nine times in ten, but another choice of orbitals often changes a share by 10 to 60% of itself, and typically moves a centre by 0.1 eV, or by 0.3 for an early metal's d and 0.7 for a metal's p."}, "notes": ["Our DFT code projects the states on free atoms' orbitals, made orthogonal by Löwdin's method, and our own script averages over energy, so counts and shares are approximate.", "A shell's centre is the mean energy of the middle 80% of its filled states, over all its element's atoms, and its marks are the means around their 10% and 90% points. Its count includes its share of the bonds, so a formally empty shell has one too.", "In our tests against measurement (in arXiv:1505.05245 and arXiv:2007.11150), r²SCAN put the d states of Zn and Cd 1.6 to 3.2 eV too high.", "Energies are from the Fermi level, and states are counted down to −17 eV. A shell may have gaps between its marks, so its centre is a mean and needn't be a level. Weight in a distant band can pull a mark far out, and the centre too.", "Densities of states are of both spins, and are converged to about 5%, except beside narrow peaks and in dips. Those at the Fermi level are averaged over about 0.1 eV, so beside a steep edge they take in its tail.", "The rest of the states lies in shells that aren't named, such as most elements' outer s, or in no orbital, as between the atoms. Most metals' empty p shells aren't projected on, so their neighbours' counts and shares take in part of that weight."], "caution": "The crystal's structure or ground state is in some doubt; see the notes after the results.", "values": {"filled_shells": {"Ti 3d": {"electrons_per_atom": 3.1, "centre_eV": -1.49, "lower_mark_eV": -4.1, "upper_mark_eV": -0.3}, "Mo 4d": {"electrons_per_atom": 5.6, "centre_eV": -1.79, "lower_mark_eV": -3.3, "upper_mark_eV": -0.6}, "Zn 3d": {"electrons_per_atom": 9.9, "centre_eV": -7.3, "lower_mark_eV": -7.6, "upper_mark_eV": -7.0}}, "states_at_the_fermi_level_per_eV_per_atom": 0.55, "mean_states_per_eV_per_atom_in_ranges_from_the_fermi_level": {"−1.5 to 0 eV": 0.94, "−0.3 to 0 eV": 0.62, "0 to 0.3 eV": 0.61, "0 to 1.5 eV": 0.89}, "shares_at_the_fermi_level_percent": {"Ti 3d": 70, "Mo 4d": 11, "Zn 3d": 1, "the rest": 17}, "states_at_the_fermi_level_per_eV_per_atom_of_its_element": {"Ti 3d": 0.78, "Mo 4d": 0.63, "Zn 3d": 0.011}}, "structure": {"cell": {"a": 3.185, "c": 15.328}, "sites": [["Ti", "1a", 0, 0, 0], ["Ti", "2g", 0, 0, 0.1994], ["Ti", "2g", 0, 0, 0.4042], ["Mo", "1d", 0.5, 0.5, 0.5], ["Zn", "2h", 0.5, 0.5, 0.0992], ["Zn", "2h", 0.5, 0.5, 0.3017]], "relaxed_in": "r²SCAN", "starting_structure": "a calculated one from the Alexandria database"}, "ground_state": {"method": "r²SCAN", "program": "our DFT code", "energy_above_hull_meV_per_atom": 19, "magnetic_order": "antiferromagnetic"}, "notes_on_the_results": {"notes": ["Within 1.5 eV of the Fermi level the density of states, per eV and atom and averaged over about 0.1 eV, is highest (1.34) at the upper end of that range. Within 1.5 eV of the Fermi level it is lowest (0.55) at the Fermi level.", "The remaining notes are on the crystal's structure and ground state.", "Only some starts reach its moments, and DFT often gives such a metal moments that the real one lacks, so this one's may not be real.", "In its magnetic order, a distortion strains the crystal by up to 0.7%, which is averaged out in the structure that is given."]}, "run_times": {"this_property": ["Our DFT code, r²SCAN single point with density of states (20 atoms, 396 k-points, 2,541-point k-mesh for the density of states, spin-polarised): 4.7 min on 16 vCPUs (AMD EPYC)."]}}